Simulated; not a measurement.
{"formula": "MgMoTeO6", "space_group": "P2_12_12", "property": "point defect", "of": {"defect": "Te on Mg's site"}, "method": {"name": "r²SCAN+rVV10 supercell at one k-point, searched from several starting structures in PBEsol, relaxed in VASP, given its energies by single points in our DFT code, corrected for its size, and set against HSE06's band edges", "program": "VASP 6.6.1 for the supercells' structures, with our DFT code for their energies, our DFT code for the band edges and the permittivity, and pydefect 0.10.1 for the correction", "known_error": "This sort of defect wasn't checked systematically, but donors' levels deeper than 0.1 eV were 0.4 eV from measured ones on average, and anion vacancies' 0.6 eV; formation energies were 0.5 eV off for Schottky and Frenkel pairs, nearly all in halides, and a like calculation of neutral oxygen vacancies was 0.8 eV off. All those tests but the oxygen vacancies' had VASP's energies for the supercells, and not our DFT code's. The cells weren't relaxed again in our DFT code, which would usually change the energies only slightly."}, "notes": ["Charges from +4 to +2 were calculated, in a supercell of 72 atoms whose images lie 10.3 Å apart. There, at one mean-value k-point, away from Γ, VASP relaxed eleven defect structures with PBEsol, and then, with r²SCAN+rVV10, the best at each charge that the defect held. A relaxation stops, often at its first step in the second functional, once it is predicted to gain under 4 meV more in the first or 8 meV in the second, and that gain is counted. One that runs out of steps may have up to 50 meV left. The size correction (after Kumagai and Oba) uses a static permittivity of 6 to 21 by axis.", "Only the nearest neighbours are listed, so longer bonds may be left out. In such a compound of Mo, HSE06's gap may be too wide as well as too narrow, and the levels' depths err with it. The edges' error also passes into the formation energies of charged states, and of those with a shallow or localised carrier.", "The remaining notes are on the crystal's structure and ground state.", "In a wide-gap oxide of Ti, V, Nb, Ta, Mo or W, the gap in r²SCAN+rVV10 is typically 0 to 15% below the measured edge of absorption, by our tests."], "caution": "Some of these results are doubtful; see the notes after them.", "values": {"host_band_gap_eV": 4.19, "stable_charges": [2], "further_charges_may_be_stable": true, "transition_levels": [], "formation_energy_with_fermi_level_at_valence_band_top_eV": {"+2": -3.33}, "formation_energy_with_fermi_level_in_mid_gap_eV": 0.86, "growth_for_these_energies": {"favours_the_defect": "most", "chemical_potentials_from_elements_at_0_K_eV": {"Te": 0.0, "Mg": -5.08}, "in_equilibrium_with": ["the phases into which the crystal would decompose, in its place", "elemental Te", "solid MoTe₂O₇ from the Materials Project", "solid TeO₂ from the Materials Project", "solid MgMoO₄ (structure by analogy)"]}, "opposite_growth": {"chemical_potentials_from_elements_at_0_K_eV": {"Te": -1.16, "Mg": -5.58}, "in_equilibrium_with": ["the phases into which the crystal would decompose, in its place", "O₂ gas at 1000 K and 1 bar", "solid MgTe₆O₁₃", "solid TeO₂ from the Materials Project"], "adds_to_formation_energy_eV": 0.66}}, "structure": {"cell": {"a": 5.02, "b": 5.255, "c": 8.816}, "sites": [["Mg", "2a", 0, 0, 0.0317], ["Mo", "2b", 0, 0.5, 0.6889], ["Te", "2b", 0, 0.5, 0.2465], ["O", "4c", 0.1492, 0.2831, 0.5721], ["O", "4c", 0.2233, 0.671, 0.1065], ["O", "4c", 0.2346, 0.1733, 0.2068]], "relaxed_in": "r²SCAN+rVV10", "starting_structure": "a measured one from the Crystallography Open Database"}, "ground_state": {"method": "r²SCAN+rVV10", "program": "our DFT code", "energy_above_hull_meV_per_atom": 11, "magnetic_order": "none"}, "notes_on_the_results": {"notes": ["Aligned by the mean electrostatic potential, HSE06's valence-band top lies 0.55 eV below r²SCAN+rVV10's, and its conduction-band bottom 0.33 eV above r²SCAN+rVV10's, whose gap is 3.31 eV with the supercell's settings. These values leave out spin–orbit coupling, which narrows the ground state's gap by 0.03 eV. Unless it is said below, a deep level stays put while those edges move, so its depth changes by that edge's shift.", "The formation energies and levels are from single points in our DFT code with r²SCAN+rVV10, at the same k-point, on the structures that VASP relaxed: the perfect cell's and the defect's at charges of +4, +3 and +2. The elements' energies are our DFT code's too, as the chemical potentials are. The structures, the spins, the orbitals that decide which states count, the band masses and the relaxation that follows a capture are VASP's. So are r²SCAN's own gap and band edges above.", "It isn't known whether the defect can turn negative.", "At a charge of +4, it has 6 O at 1.92 to 1.99 Å, where Mg had 6 O at 2.05 to 2.16 Å. At a charge of +2, it has 6 O at 2.15 to 2.20 Å, where Mg had 6 O at 2.05 to 2.16 Å.", "These energies put the crystal 11 meV per atom above its competing phases of other formulas, which is within the functional's error, so it is taken as level with them, which narrows the chemical potentials' range or fixes them.", "The following capture's numbers are only for information, and aren't settled, since the energy of one of its two charges isn't. At a charge of +4 the defect can capture an electron from the conduction-band bottom, which frees 2.76 eV. The atoms then move, by 2.9 amu^½ Å in mass-weighted distance, and give 1.09 eV to phonons, so the emission peaks at 1.67 eV. Of that relaxation, 0.12 eV is the correction for the cell's size, mostly for the ions' polarisation beyond it. The motion and its forces are only those within the cell. By the forces that set off that motion, the phonons' mean energy is 62 meV, and so the Huang–Rhys factor is 17. That makes the band 0.61 eV wide at half its height in the cold, and 0.67 eV at 300 K. The two states' parabolas cross 0.64 eV up, which is the classical barrier to capture without light. Any error in HSE06's gap passes into these energies. This capture is at the level (+4/+3), 1.43 eV above the valence-band top and 2.76 eV below the conduction-band bottom. That isn't among the levels above, since the state at a charge of +3 misses being stable by 0.29 eV where it comes nearest. In that state, with one unpaired electron and 77% of the atoms' spin on one Te and four O, it has 6 O at 2.08 Å, where Mg had 6 O at 2.05 to 2.16 Å.", "These further numbers aren't settled. With a calculated band mass of 1.8 free-electron masses, a hydrogen-like model would bind the electron at a charge of +1 by roughly 0.6 eV, though it doesn't hold for so tight an orbit.", "At a charge of +4, but for the move of the valence-band top to HSE06's, holes are bound hardly more deeply than in the perfect crystal, if at all, and may lie on the host. So that charge isn't counted. Whether a charge more positive than +2 is stable isn't known, since that turns on an energy that this method can't give. Whether a charge more negative than +2 is stable isn't known, since that turns on an energy that this method can't give.", "These numbers aren't settled, and are only for information. With the Fermi level at the valence-band top, the formation energy came out at −5.62 eV at a charge of +4, −4.18 eV at +3, 0.61 eV or less at +1 and 4.65 eV or less at 0. A bound isn't a run's energy, but that of the next charge with a weakly bound carrier added. Counted from the valence-band top, the runs put the level (+4/+2) at 1.14 eV.", "O₂ is taken as no richer than at 1000 K and 1 bar, and all else is at 0 K. With the Fermi level less than 1.67 eV above the valence-band top its energy is below zero, so it would form until it had pushed the Fermi level back."]}, "run_times": {"this_property": ["Our DFT code, r²SCAN single point, 2 runs (18 atoms): 19 s (48 k-points) and 27 s (150 k-points) on 4 vCPUs (AMD EPYC).", "Our DFT code, r²SCAN single point with band energies (18 atoms, 48 k-points, bands at 72 k-points): 12 s on 16 vCPUs (AMD EPYC).", "Our DFT code, r²SCAN single point with band energies, 3 runs (18 atoms): from 19 s (48 k-points, bands at 27 k-points) to 22 s (72 k-points, bands at 4 k-points) on 4 vCPUs (AMD EPYC), summing to 63 s.", "Our DFT code, HSE06 single point with band energies (18 atoms, 24 k-points, bands at 6 k-points): 81 s on 16 vCPUs (AMD EPYC).", "Our DFT code, r²SCAN DFPT Γ-point phonons, permittivity and Born charges with their ground state (18 atoms, 48 k-points, further k-points of its own for the field's response): 58 s on 16 vCPUs (AMD EPYC).", "pydefect, finite-size charge corrections, 16 runs: 2 to 3 s each on 4 vCPUs, summing to 35 s.", "Our DFT code, r²SCAN+rVV10 single point, 4 runs (72 atoms, 1 k-point): from 21 s (charged cell) to 2.6 min (spin-polarised, charged cell) on 4 vCPUs (Intel Xeon), summing to 4.8 min.", "Our DFT code, r²SCAN+rVV10 single point with band energies (18 atoms, 72 k-points, bands at 4 k-points): 20 s on 4 vCPUs (Intel Xeon).", "Its runs, timed or not, include those on the perfect crystal, and any on an element, but not those behind its hull of competing phases."]}}